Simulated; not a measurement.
{"formula": "TaAl3", "space_group": "I4/mmm", "property": "Bader charges", "method": {"name": "r²SCAN, with Bader's analysis of the density", "program": "our DFT code", "known_error": "In our tests on over 100 crystals, our DFT code's and VASP's mean charges of an element differed by 0.01 e in the median, and by about 0.3 e at most, in perchlorates, where our DFT code's match a calculation with all the electrons."}, "notes": ["Sites are numbered by element in the order of the structure's list, and are given only where an element's atoms differ by 0.05 e or more.", "A Bader charge is not an oxidation state: in a salt it's usually smaller, and in an alloy it also counts how the atoms share the space.", "Our own script averages the atoms' charges, and gives any maximum of the density on a bond between two like atoms of a non-metal or metalloid to those atoms.", "Electrons between the atoms, as in an electride, count as an atom's unless the density has a maximum there.", "The values leave out spin–orbit coupling.", "The remaining notes are on the crystal's structure and ground state.", "A crystal with this formula and space group has been made, but this one began from another, predicted structure, and needn't have the same arrangement of atoms."], "values": {"mean_charges_e": {"Ta": -1.19, "Al": 0.4}, "charges_of_unlike_sites_e": {"Al1": 0.23, "Al2": 0.51, "Al3": 0.44}, "mean_basin_volumes_Å3": {"Ta": 23.9, "Al": 12.9}}, "structure": {"cell": {"a": 3.877, "c": 16.673}, "sites": [["Ta", "4e", 0, 0, 0.1236], ["Al", "4c", 0, 0.5, 0], ["Al", "4d", 0, 0.5, 0.25], ["Al", "4e", 0, 0, 0.3776]], "relaxed_in": "r²SCAN", "starting_structure": "a calculated one from the Alexandria database"}, "ground_state": {"method": "r²SCAN", "program": "our DFT code", "energy_above_hull_meV_per_atom": 89, "magnetic_order": "none"}, "notes_on_the_results": {"notes": ["The remaining notes are on the crystal's structure and ground state.", "The crystal lies 89 meV per atom above another structure of this formula, a measured one (COD 4312726) in space group I4/mmm too but with its atoms arranged differently."]}, "run_times": {"this_property": ["Our DFT code, r²SCAN single point with Bader charges (8 atoms, 675 k-points): 73 s on 4 vCPUs (Intel Xeon)."]}}